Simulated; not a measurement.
{"material": "amorphous Ti₀.₈Mg₀.₂O₁.₈ on GaN", "family": "amorphous insulators on GaN and silicon carbide", "design": {"channel": "GaN", "host": "Ti", "guest": "Mg", "share": 0.2, "nitrogen": 0}, "what": "one cell of amorphous Ti₀.₈Mg₀.₂O₁.₈", "formula": "Mg8Ti32O72", "method": "Quenched from the melt with the learned potential PET-MAD, which also gave the vibrations, and relaxed with its cell in r²SCAN (our DFT code). The gap with vibrations is from one snapshot, so its difference from the gap at rest is noisy. A gap is at Γ. It passes over one filled level for every 20 anions, and up to as many empty ones that are spread over fewer than ten atoms. The number of empty levels that are passed over is 0 in r²SCAN, 0 in HSE06, and in dielectric-dependent PBE0 0 at rest and 3 in the snapshot. So those four gaps may not all end on the same level. With no empty level passed over in each, and the same filled ones, the gaps would be 3.39, 4.62, 5.32 and 4.94 eV. Our DFT code is version 0.2.0, and VASP is version 6.6.1, in our patched build r10. PET-MAD gives forces in two ways, as the gradient of its energy and by a quicker direct prediction, which needn't agree with it. This cell was quenched with the gradient, and the glasses in the method's own check against measurements with the direct forces. The optical permittivity is from r²SCAN in VASP.", "check_against_measurements": {"summary": "Barriers for holes were compared with 18 photoemission values from three groups, mostly of simple oxides on GaN. A change of insulator within one group's values was 0.63 eV off, against 1.03 eV for predicting no change, but among the metal oxides alone it was hardly better than predicting no change. Barriers for electrons failed the same check (1.6 eV off, no better than no change), and oxynitrides, the interface's own dipole and the other properties are unchecked.", "properties": {"barrier for holes": {"bar": "missed, with an error in a change of 0.63 eV, where 0.5 was allowed and predicting no change gives 1.03", "least_change_taken_as_resolved": "0.65 eV"}}, "failed": {"barrier for electrons": "an error in a change of 1.63 eV, against a bar of 0.50 and 1.60 for predicting no change"}}, "known_limit": "Against 12 measured cases on GaN and SiC, ten of this method's conduction edges were within about 0.8 eV, as often high as low. MgO's was about 3 eV too low, and that of an oxide of Al and Ti 1.5 eV too high. So a change in the barrier for electrons between insulators was no better than predicting none.", "caveats": ["By our own rule, a cell is partly crystallised if its cations' strongest Bragg peak is over half a perfect crystal's. Glassy ones have 0.15 to 0.4 of it, and some lie between.", "The hybrid's gaps of these glasses can miss those of real films by about 2 eV either way. Silica's is 9.9 eV against a measured 8.9 (Afanas'ev and Stesmans, 2000), and MgO's barriers on GaN are 2.3 eV for holes and 0.1 for electrons, against a measured 1.2 and 2.8 (Supardan and colleagues, 2019)."], "quench_ps": 13.8, "partly_crystallised": false, "density_g_cm3": 3.14, "optical_permittivity_zz": 4.111, "gap_ev": {"r2scan": 3.394, "hse06": 4.617, "dielectric_dependent_pbe0": 5.322, "dielectric_dependent_pbe0_with_vibrations": null}, "cations": {"Mg": {"anions_around": 4.75, "median_bond_angstrom": 2.029}, "Ti": {"anions_around": 4.938, "median_bond_angstrom": 1.894}}, "largest_force_left_ev_angstrom": 0.037, "structure_from_learned_potential": {"lattice_angstrom": [[11.529, 0.0, 0.0], [0.0, 11.529, 0.0], [0.0, 0.0, 11.529]], "sites_fractional": [["O", 0.9492, 0.5072, 0.5041], ["O", 0.4888, 0.6965, 0.5372], ["O", 0.5612, 0.1963, 0.7638], ["O", 0.1374, 0.9039, 0.9806], ["Ti", 0.8582, 0.7101, 0.5319], ["Ti", 0.8157, 0.2026, 0.543], ["Mg", 0.8446, 0.17, 0.0388], ["Ti", 0.0595, 0.9743, 0.1317], ["O", 0.5976, 0.2312, 0.3274], ["O", 0.1824, 0.9062, 0.2556], ["O", 0.3287, 0.8729, 0.4428], ["Ti", 0.6734, 0.0964, 0.311], ["O", 0.1049, 0.3905, 0.0052], ["O", 0.0393, 0.6778, 0.9201], ["O", 0.467, 0.3229, 0.1447], ["Ti", 0.2549, 0.9055, 0.8193], ["Mg", 0.0982, 0.5665, 0.465], ["O", 0.9397, 0.2637, 0.9234], ["O", 0.2849, 0.2694, 0.0212], ["Ti", 0.9345, 0.4254, 0.9914], ["O", 0.8504, 0.3461, 0.3134], ["Ti", 0.2308, 0.3686, 0.8902], ["O", 0.737, 0.074, 0.4532], ["Ti", 0.1295, 0.742, 0.0228], ["O", 0.729, 0.1409, 0.9122], ["O", 0.783, 0.7402, 0.1236], ["Ti", 0.7201, 0.228, 0.7841], ["O", 0.003, 0.2514, 0.1745], ["O", 0.5632, 0.635, 0.0713], ["O", 0.1666, 0.1066, 0.1006], ["O", 0.6167, 0.8902, 0.0072], ["O", 0.2048, 0.3908, 0.2267], ["O", 0.9311, 0.7407, 0.3976], ["Ti", 0.4581, 0.6832, 0.2094], ["O", 0.1198, 0.8973, 0.7585], ["O", 0.7819, 0.8423, 0.5647], ["O", 0.2715, 0.5111, 0.8527], ["O", 0.5001, 0.6606, 0.7923], ["O", 0.2822, 0.7609, 0.8948], ["Ti", 0.5169, 0.4642, 0.0807], ["Ti", 0.9004, 0.6751, 0.8324], ["Ti", 0.2309, 0.5551, 0.2307], ["O", 0.2674, 0.0654, 0.8692], ["Ti", 0.0026, 0.9467, 0.8746], ["O", 0.9038, 0.5078, 0.8684], ["O", 0.2836, 0.3035, 0.5781], ["O", 0.4133, 0.0761, 0.419], ["O", 0.0985, 0.6018, 0.2972], ["Ti", 0.3033, 0.703, 0.4933], ["O", 0.4668, 0.0559, 0.9854], ["Ti", 0.343, 0.6446, 0.7999], ["Ti", 0.9905, 0.2287, 0.7847], ["Ti", 0.5122, 0.3516, 0.2908], ["O", 0.1397, 0.2908, 0.7811], ["O", 0.5485, 0.9344, 0.5486], ["O", 0.2138, 0.6286, 0.0957], ["O", 0.4682, 0.4299, 0.6547], ["Ti", 0.7955, 0.4345, 0.196], ["Mg", 0.6062, 0.019, 0.8835], ["O", 0.2963, 0.6792, 0.658], ["Ti", 0.6913, 0.9625, 0.6123], ["Ti", 0.8215, 0.4615, 0.4401], ["O", 0.8949, 0.8424, 0.8556], ["Mg", 0.2696, 0.1877, 0.7248], ["O", 0.6354, 0.9138, 0.7499], ["O", 0.7926, 0.138, 0.2134], ["O", 0.7964, 0.5555, 0.3107], ["Ti", 0.3771, 0.4197, 0.5214], ["O", 0.5124, 0.4456, 0.9226], ["O", 0.8008, 0.3496, 0.0577], ["O", 0.6303, 0.4454, 0.1997], ["Ti", 0.5053, 0.3451, 0.7837], ["Ti", 0.3122, 0.112, 0.018], ["O", 0.9895, 0.0324, 0.2599], ["O", 0.8705, 0.2707, 0.6911], ["Mg", 0.0887, 0.7809, 0.3284], ["O", 0.3581, 0.2934, 0.8211], ["O", 0.4031, 0.5281, 0.1743], ["O", 0.9516, 0.0205, 0.0219], ["Ti", 0.5047, 0.9529, 0.1111], ["Mg", 0.6282, 0.5498, 0.8332], ["Ti", 0.3033, 0.1849, 0.4601], ["Mg", 0.9031, 0.6703, 0.2235], ["Ti", 0.5846, 0.6189, 0.4461], ["Ti", 0.2959, 0.9945, 0.3063], ["O", 0.7434, 0.3338, 0.5119], ["O", 0.7398, 0.6677, 0.8845], ["O", 0.5745, 0.6986, 0.3107], ["O", 0.7313, 0.6007, 0.5177], ["Ti", 0.9309, 0.1765, 0.2938], ["O", 0.3836, 0.3125, 0.3896], ["O", 0.916, 0.5217, 0.1208], ["Ti", 0.3933, 0.967, 0.551], ["O", 0.3306, 0.669, 0.3178], ["O", 0.9456, 0.1908, 0.4538], ["O", 0.9866, 0.0759, 0.7818], ["O", 0.2703, 0.5294, 0.4849], ["Mg", 0.5207, 0.7955, 0.687], ["O", 0.9206, 0.678, 0.6788], ["O", 0.5926, 0.9859, 0.2369], ["O", 0.1555, 0.7296, 0.481], ["O", 0.3745, 0.8977, 0.704], ["Ti", 0.6802, 0.7398, 0.0202], ["O", 0.6719, 0.3825, 0.7911], ["O", 0.3667, 0.0418, 0.1703], ["Ti", 0.1499, 0.2884, 0.1259], ["O", 0.7438, 0.108, 0.6647], ["O", 0.2077, 0.1216, 0.3545], ["O", 0.4246, 0.8214, 0.1433], ["O", 0.5165, 0.4774, 0.4182], ["O", 0.2913, 0.0855, 0.5959], ["O", 0.0322, 0.7932, 0.1466]]}, "structure_after_r2scan": {"lattice_angstrom": [[11.839, 0.015, 0.263], [0.015, 11.389, 0.208], [0.263, 0.208, 11.299]], "sites_fractional": [["O", 0.9409, 0.506, 0.5021], ["O", 0.4926, 0.7009, 0.5329], ["O", 0.5681, 0.1964, 0.7624], ["O", 0.1373, 0.9032, 0.9793], ["Ti", 0.8507, 0.7073, 0.5303], ["Ti", 0.822, 0.2004, 0.5465], ["Mg", 0.8419, 0.1638, 0.0356], ["Ti", 0.0606, 0.9716, 0.1308], ["O", 0.6023, 0.2285, 0.3406], ["O", 0.1776, 0.9047, 0.258], ["O", 0.3264, 0.8741, 0.442], ["Ti", 0.6761, 0.0944, 0.3104], ["O", 0.109, 0.386, 0.0126], ["O", 0.0372, 0.6851, 0.9177], ["O", 0.4755, 0.3184, 0.1502], ["Ti", 0.2541, 0.9055, 0.8189], ["Mg", 0.0961, 0.5594, 0.4785], ["O", 0.9511, 0.2585, 0.9318], ["O", 0.2878, 0.2711, 0.0316], ["Ti", 0.9421, 0.423, 0.9982], ["O", 0.8372, 0.3432, 0.3198], ["Ti", 0.2325, 0.3641, 0.8935], ["O", 0.7525, 0.077, 0.4479], ["Ti", 0.1283, 0.7367, 0.0205], ["O", 0.7294, 0.1497, 0.9124], ["O", 0.7843, 0.7389, 0.1104], ["Ti", 0.7224, 0.2386, 0.7801], ["O", 0.0061, 0.2509, 0.1903], ["O", 0.5683, 0.6351, 0.0614], ["O", 0.1659, 0.1031, 0.1011], ["O", 0.621, 0.8985, 0.0033], ["O", 0.2063, 0.3864, 0.2365], ["O", 0.9248, 0.7401, 0.392], ["Ti", 0.4597, 0.6835, 0.2056], ["O", 0.1249, 0.8975, 0.7556], ["O", 0.7692, 0.8381, 0.5604], ["O", 0.2726, 0.5084, 0.8517], ["O", 0.4967, 0.6632, 0.7907], ["O", 0.278, 0.7576, 0.8973], ["Ti", 0.517, 0.4633, 0.0796], ["Ti", 0.9005, 0.6764, 0.8304], ["Ti", 0.2334, 0.5512, 0.2345], ["O", 0.2711, 0.0626, 0.8697], ["Ti", 0.0047, 0.9415, 0.8731], ["O", 0.9144, 0.5085, 0.8704], ["O", 0.282, 0.3021, 0.5809], ["O", 0.4042, 0.08, 0.4079], ["O", 0.106, 0.5968, 0.3075], ["Ti", 0.2957, 0.705, 0.4896], ["O", 0.4695, 0.0639, 0.9813], ["Ti", 0.3439, 0.6453, 0.7999], ["Ti", 0.9953, 0.2315, 0.7866], ["Ti", 0.5201, 0.3499, 0.296], ["O", 0.1434, 0.2915, 0.785], ["O", 0.5496, 0.9515, 0.5397], ["O", 0.2094, 0.6198, 0.0938], ["O", 0.4639, 0.4292, 0.6554], ["Ti", 0.7919, 0.436, 0.199], ["Mg", 0.6057, 0.0316, 0.8727], ["O", 0.2979, 0.6807, 0.6566], ["Ti", 0.6889, 0.9669, 0.6062], ["Ti", 0.8144, 0.461, 0.4464], ["O", 0.8928, 0.8443, 0.8504], ["Mg", 0.2706, 0.1864, 0.7262], ["O", 0.6271, 0.9155, 0.7459], ["O", 0.7927, 0.1365, 0.2088], ["O", 0.787, 0.5576, 0.3118], ["Ti", 0.3758, 0.421, 0.5231], ["O", 0.506, 0.4447, 0.9208], ["O", 0.8076, 0.3506, 0.0601], ["O", 0.6301, 0.4468, 0.1974], ["Ti", 0.5038, 0.3427, 0.7851], ["Ti", 0.3154, 0.1126, 0.017], ["O", 0.9826, 0.022, 0.2641], ["O", 0.8743, 0.2713, 0.6963], ["Mg", 0.0834, 0.7746, 0.3285], ["O", 0.36, 0.2841, 0.825], ["O", 0.4033, 0.529, 0.1704], ["O", 0.9537, 0.0152, 0.0217], ["Ti", 0.5082, 0.9586, 0.1081], ["Mg", 0.6226, 0.5552, 0.8314], ["Ti", 0.2988, 0.1884, 0.4566], ["Mg", 0.8957, 0.6755, 0.2202], ["Ti", 0.5864, 0.6214, 0.443], ["Ti", 0.2853, 0.9953, 0.307], ["O", 0.7419, 0.3314, 0.5292], ["O", 0.7409, 0.6663, 0.8744], ["O", 0.5739, 0.7017, 0.3014], ["O", 0.726, 0.5988, 0.5234], ["Ti", 0.9257, 0.1649, 0.3003], ["O", 0.385, 0.3175, 0.3897], ["O", 0.9192, 0.5209, 0.1254], ["Ti", 0.3947, 0.97, 0.545], ["O", 0.3309, 0.67, 0.3156], ["O", 0.9529, 0.1904, 0.4579], ["O", 0.9943, 0.0771, 0.7808], ["O", 0.2673, 0.5281, 0.4906], ["Mg", 0.5201, 0.7988, 0.6806], ["O", 0.922, 0.6796, 0.6723], ["O", 0.59, 0.9925, 0.2351], ["O", 0.1512, 0.7271, 0.4843], ["O", 0.3771, 0.8967, 0.7021], ["Ti", 0.6825, 0.7445, 0.0107], ["O", 0.668, 0.39, 0.7874], ["O", 0.3632, 0.0392, 0.1676], ["Ti", 0.1521, 0.2844, 0.1385], ["O", 0.75, 0.1038, 0.6682], ["O", 0.2032, 0.1279, 0.3535], ["O", 0.4289, 0.8228, 0.1343], ["O", 0.5174, 0.4796, 0.4188], ["O", 0.2903, 0.0834, 0.5957], ["O", 0.0322, 0.7887, 0.1497]]}, "notes_on_the_results": {"why_null": "Values of dielectric_dependent_pbe0_with_vibrations that aren't known to be sound are left out."}, "run_times": ["r²SCAN and HSE06 on the channel's crystal in our DFT code (4 atoms): 11 s on 16 vCPUs (Intel Xeon).", "melt and quench of the insulator on the channel with PET-MAD, 10 runs (289 atoms): 907 to 1,509 s each on 16 vCPUs (AMD EPYC, Intel Xeon).", "r²SCAN relaxation of the stack in our DFT code, 10 runs (379 atoms): 307 to 1,224 s each on 16 vCPUs (AMD EPYC, Intel Xeon).", "melt, quench and vibrations of the glass with PET-MAD, on its energy's gradient, 6 runs (112 atoms): 3,389 to 3,676 s each on 4 vCPUs (AMD EPYC).", "r²SCAN relaxation of the glass in our DFT code, 6 runs (112 atoms): 156 to 773 s each on 16 vCPUs (AMD EPYC).", "levels of the glass in our DFT code, once with HSE06 and twice with dielectric-dependent PBE0, 6 runs (112 atoms): 313 to 593 s each on 16 vCPUs (AMD EPYC, Intel Xeon)."]}